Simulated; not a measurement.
{"formula": "Hf2Nb2Ru", "space_group": "I4/mmm", "property": "Mössbauer parameters", "of": {"nucleus": "99Ru"}, "method": {"name": "r²SCAN", "program": "dft", "known_error": "In our tests its isomer shifts missed 11 measured ones by 0.06 mm/s on average, of a range of 1.9."}, "notes": ["The parameters are for atoms at rest. Velocities are for the γ ray of 89.4 keV. The coupling is eQVzz, for the excited level's tabulated quadrupole moment Q of +231 mb (Stone, IAEA, INDC(NDS)-0833, 2021).", "The isomer shift is against Ru metal, from the density at the nucleus by a straight line that is fitted to the measured shifts of 11 sites. Four of those are complex ions, which we calculated in salts of our own choice. We haven't compared this nucleus's calculated couplings with measured ones.", "Spin–orbit coupling is left out, which can move the gradients at and beside Hf. In our tests it moved some heavy elements' by next to nothing, and Bi's in Bi₂Se₃ by over half."], "structure": {"cell": {"a": 3.295, "c": 16.795}, "sites": [["Hf", "4e", 0, 0, 0.4054], ["Nb", "4e", 0, 0, 0.2059], ["Ru", "2a", 0, 0, 0]], "relaxed_in": "r²SCAN", "starting_structure": "a calculated one from the Alexandria database"}, "values": {"sites": {"Ru": {"isomer_shift_mm_per_s": -0.1, "quadrupole_coupling_mm_per_s": -0.36, "Vzz_1e21_V_per_m2": -4.71, "asymmetry": 0, "Vzz_axis": "along c"}}}, "ground_state": {"method": "r²SCAN", "program": "dft", "energy_above_hull_meV_per_atom": 33, "magnetic_order": "none"}, "notes_on_the_results": {"notes": ["By Löwdin's projections, Ru's d orbitals hold 7.42 electrons, and dxy + dx²−y² − (dxz + dyz)/2 − dz² is −0.04, with z along the axis of Vzz. These counts move charge from anions to cations, so they compare only between sites with like neighbours, and to about 0.03 electron. A positive imbalance makes Vzz more positive, but uneven p orbitals, which aren't counted, often outweigh it."]}, "run_times": {"this_property": ["r²SCAN single point with electric field gradients (5 atoms, 5,400 k-points): 24 s on 16 vCPUs (Intel Xeon).", "r²SCAN single point with electric field gradients (5 atoms, 2,048 k-points): 22 s on 4 vCPUs (Intel Xeon).", "r²SCAN single point (5 atoms, 1,125 k-points): 15 s on 4 vCPUs (Intel Xeon).", "Together these used 8.9 vCPU-minutes."]}}